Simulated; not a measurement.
{"material": "ZnO with Se on 4.17% of the anion sites, stress-free", "series": ["ZnO with n Se on anion sites, in a cell of 48 formula units, stress-free: the number n changes"], "method": "Plane-wave PAW DFT in our DFT code, with static nuclei, in a neutral periodic cell of 48 formula units, Zn48O46Se2. Structures were searched with the learned potential PET-MAD, which also proposed the steps, and relaxed on r²SCAN+rVV10's forces at the k-point (¼, ¼, ¼). Values in r²SCAN, PBEsol and LDA are each relaxed again in that functional, on its own lattice, and HSE06's are single points on the r²SCAN+rVV10 structures. Energies, gaps and charges are taken on four k-points that include Γ, after a search for lower electronic states, which also tries spin in the main method, and in the others if the gap is narrow. A gap is between the last filled and the first empty level there, a defect's included. The smooth cutoff is centred at 570 eV, or 510 eV in HSE06. The cell's size and c/a are free, and it keeps its hexagonal or cubic shape. Coordinations are Hoppe's effective ones, with their weighted bond lengths. PET-MAD tried each compensating vacancy or guest anion on each site in turn, separately in each stress-free phase. The layered structure is the wurtzite's own cell, relaxed with each column's mean buckling held at zero, so it needn't be a minimum. Two cells' levels are lined up by the mean electrostatic potential at their O atoms. There is no vibrational, surface or interface energy.", "known_errors": ["The checks against measurements give mean differences, for r²SCAN+rVV10 unless another method is named. Our marks were set beforehand. A value's is in brackets, and changes between compositions or stresses have to be within 50% of their size, with 80% going the right way.", "The lattice constant a, against AlScN and GaScN films: 0.8% off on 13 values (mark 1%); the changes are 31% off; 9 of 9 go the right way. This met our marks.", "The ratio c/a, against AlScN, AlBN, GaScN and ZnMgO films: 0.9% off on 20 values (mark 1.5%); the changes are 33% off; 12 of 12 go the right way. This met our marks.", "The HSE06 gap, against AlScN, AlBN, AlYN and ZnMgO films: 12% off on 13 values (mark 10%); the changes are 39% off; 7 of 8 go the right way. This missed our marks.", "The dopant's share past which rock salt is lower than wurtzite, against where it first appears in films: 33% off on 4 values (mark 25%). This missed our marks. It's 49% against 35 to 40% in AlScN, 37% against 58% in ZnMgO, and 19% against 30% in AlCrN.", "Other dopants weren't checked, nor the effects of vacancies or strain.", "VASP's r²SCAN+rVV10 differs by 1% on 7 energies (of 339 meV per formula unit on average).", "In undoped crystals, on 33 energies (of 350 meV per formula unit on average), the differences from the RPA are 3% for r²SCAN+rVV10, 5% for r²SCAN, 9% for PBEsol, 6% for LDA and 4% for HSE06.", "A doped cell's stress-free phases are searched twice, the second time harder. So a lower form may remain.", "Another quasi-random arrangement of the dopants changed 36 energies between phases by 5% on average, and 27 meV per formula unit at most."], "energy_over_the_wurtzite_phase_meV_per_formula_unit": {"layered hexagonal (held flat)": {"r²SCAN+rVV10": 145.0, "r²SCAN": 154.0, "PBEsol": 153.0, "LDA": 158.6, "HSE06": 165.9, "methods_agree_on_the_sign": "yes"}, "rock salt": {"r²SCAN+rVV10": 214.8, "r²SCAN": 266.1, "PBEsol": 273.4, "LDA": 270.2, "HSE06": 320.6, "methods_agree_on_the_sign": "yes"}, "zinc blende": {"r²SCAN+rVV10": 17.4, "r²SCAN": 17.8, "PBEsol": 15.0, "LDA": 13.9, "HSE06": 23.4, "methods_agree_on_the_sign": "yes"}}, "lowest_of_these": {"r²SCAN+rVV10": "wurtzite", "r²SCAN": "wurtzite", "PBEsol": "wurtzite", "LDA": "wurtzite", "HSE06": "wurtzite"}, "changes": {"from": "ZnO, stress-free", "the layered hexagonal (held flat) phase's energy over the wurtzite phase's, in meV per formula unit": {"r²SCAN+rVV10": 37.4, "r²SCAN": 35.2, "PBEsol": 31.3, "LDA": 34.2, "HSE06": 34.7, "methods_agree_on_the_sign": "yes"}, "the rock salt phase's energy over the wurtzite phase's, in meV per formula unit": {"r²SCAN+rVV10": 63.1, "r²SCAN": 60.2, "PBEsol": 49.2, "LDA": 53.5, "HSE06": 57.2, "methods_agree_on_the_sign": "yes"}, "the zinc blende phase's energy over the wurtzite phase's, in meV per formula unit": {"r²SCAN+rVV10": 0.0, "r²SCAN": -0.2, "PBEsol": 1.0, "LDA": 0.7, "HSE06": 0.5, "methods_agree_on_the_sign": "too close to tell"}, "the wurtzite phase's gap, in eV": {"r²SCAN+rVV10": -0.08, "r²SCAN": -0.09, "PBEsol": -0.09, "LDA": -0.1, "HSE06": -0.29, "methods_agree_on_the_sign": "yes"}, "the wurtzite phase's last filled and first empty levels, in eV": {"HSE06": [0.31, 0.02]}}, "phases": {"wurtzite": {"search": "PET-MAD relaxed 171 starts, of which 171 kept this phase, and r²SCAN+rVV10 refined 8.", "r²SCAN+rVV10": {"a_A": 3.254, "c_A": 5.245, "c_over_a": 1.612, "mean_u": 0.3794, "least_and_most_buckling_of_a_column_A": [0.2, 0.68], "volume_per_cation_site_A3": 24.04, "by_element": {"Zn": {"coordination": 3.9, "bond_A": 1.975, "bader_charge_e": 1.27}, "O": {"coordination": 4.0, "bond_A": 1.972, "bader_charge_e": -1.29}, "Se": {"coordination": 4.3, "bond_A": 2.39, "bader_charge_e": -0.9}}}, "r²SCAN": {"a_A": 3.264, "c_A": 5.261}, "PBEsol": {"a_A": 3.257, "c_A": 5.26}, "LDA": {"a_A": 3.216, "c_A": 5.199}, "gap_eV": {"r²SCAN+rVV10": 1.13, "r²SCAN": 1.17, "PBEsol": 0.63, "LDA": 0.71, "HSE06": 2.28}, "lowest_sites_found": [{"what": "Se", "bonded_sites": ["Zn", "Zn", "Zn", "Zn"]}, {"what": "Se", "bonded_sites": ["Zn", "Zn", "Zn", "Zn"]}]}, "layered hexagonal (held flat)": {"r²SCAN+rVV10": {"a_A": 3.43, "c_A": 4.561, "c_over_a": 1.33, "mean_u": 0.5, "least_and_most_buckling_of_a_column_A": [0.0, 0.0], "volume_per_cation_site_A3": 23.23, "by_element": {"Zn": {"coordination": 4.1, "bond_A": 2.021, "bader_charge_e": 1.29}, "O": {"coordination": 4.1, "bond_A": 2.015, "bader_charge_e": -1.31}, "Se": {"coordination": 4.9, "bond_A": 2.328, "bader_charge_e": -0.87}}}, "r²SCAN": {"a_A": 3.435, "c_A": 4.596}, "PBEsol": {"a_A": 3.426, "c_A": 4.607}, "LDA": {"a_A": 3.387, "c_A": 4.537}, "gap_eV": {"r²SCAN+rVV10": 1.14, "r²SCAN": 1.16, "PBEsol": 0.61, "LDA": 0.71, "HSE06": 2.17}, "last_filled_and_first_empty_levels'_shifts_from_the_wurtzite_phase_eV": {"HSE06": [0.13, 0.03]}}, "rock salt": {"search": "PET-MAD relaxed 171 starts, of which 171 kept this phase, and r²SCAN+rVV10 refined 12.", "r²SCAN+rVV10": {"a_A": 4.31, "volume_per_cation_site_A3": 20.01, "by_element": {"Zn": {"coordination": 5.7, "bond_A": 2.138, "bader_charge_e": 1.31}, "O": {"coordination": 5.8, "bond_A": 2.132, "bader_charge_e": -1.33}, "Se": {"coordination": 6.0, "bond_A": 2.383, "bader_charge_e": -0.86}}}, "r²SCAN": {"a_A": 4.324}, "PBEsol": {"a_A": 4.319}, "LDA": {"a_A": 4.267}, "gap_eV": {"r²SCAN+rVV10": 1.36, "r²SCAN": 1.36, "PBEsol": 0.69, "LDA": 0.89, "HSE06": 2.35}, "last_filled_and_first_empty_levels'_shifts_from_the_wurtzite_phase_eV": {"HSE06": [0.11, 0.18]}, "lowest_sites_found": [{"what": "Se", "bonded_sites": ["Zn", "Zn", "Zn", "Zn", "Zn", "Zn"]}, {"what": "Se", "bonded_sites": ["Zn", "Zn", "Zn", "Zn", "Zn", "Zn"]}]}, "zinc blende": {"search": "PET-MAD relaxed 171 starts, of which 171 kept this phase, and r²SCAN+rVV10 refined 8.", "r²SCAN+rVV10": {"a_A": 4.581, "volume_per_cation_site_A3": 24.03, "by_element": {"Zn": {"coordination": 3.9, "bond_A": 1.975, "bader_charge_e": 1.26}, "O": {"coordination": 4.0, "bond_A": 1.971, "bader_charge_e": -1.28}, "Se": {"coordination": 4.0, "bond_A": 2.339, "bader_charge_e": -0.87}}}, "r²SCAN": {"a_A": 4.595}, "PBEsol": {"a_A": 4.589}, "LDA": {"a_A": 4.531}, "gap_eV": {"r²SCAN+rVV10": 1.01, "r²SCAN": 1.05, "PBEsol": 0.51, "LDA": 0.59, "HSE06": 2.13}, "last_filled_and_first_empty_levels'_shifts_from_the_wurtzite_phase_eV": {"HSE06": [0.01, -0.14]}, "lowest_sites_found": [{"what": "Se", "bonded_sites": ["Zn", "Zn", "Zn", "Zn"]}, {"what": "Se", "bonded_sites": ["Zn", "Zn", "Zn", "Zn"]}]}}, "r²SCAN+rVV10_structure_of_the_wurtzite_phase": {"cell_A": [[9.761, 0.0, 0.0], [0.0, 11.271, 0.0], [0.0, 0.0, 10.49]], "fractional_positions": {"Zn": "0.0006 0.0009 0.0016; 0.1666 0.2474 0.0017; 0.9984 0.1668 0.2510; 0.1668 0.4105 0.2522; 0.0006 0.0009 0.5016; 0.1666 0.2474 0.5017; 0.9984 0.1668 0.7510; 0.1668 0.4105 0.7522; 0.0026 0.4988 0.0022; 0.1666 0.7506 0.0030; 0.0070 0.6608 0.2540; 0.1667 0.9157 0.2547; 0.0026 0.4988 0.5022; 0.1666 0.7506 0.5030; 0.0070 0.6608 0.7540; 0.1667 0.9157 0.7547; 0.3325 0.0009 0.0017; 0.4977 0.2535 0.0013; 0.3350 0.1668 0.2510; 0.4968 0.4258 0.2528; 0.3325 0.0009 0.5017; 0.4977 0.2535 0.5013; 0.3350 0.1668 0.7510; 0.4968 0.4258 0.7528; 0.3306 0.4989 0.0022; 0.4985 0.7466 0.0018; 0.3266 0.6610 0.2540; 0.4709 0.8994 0.2516; 0.3306 0.4989 0.5022; 0.4985 0.7466 0.5018; 0.3266 0.6610 0.7540; 0.4709 0.8994 0.7516; 0.6667 0.0009 0.9506; 0.8354 0.2534 0.0013; 0.6666 0.2014 0.2513; 0.8365 0.4257 0.2528; 0.6667 0.0009 0.4506; 0.8354 0.2534 0.5013; 0.6666 0.2014 0.7513; 0.8365 0.4257 0.7528; 0.6666 0.5010 0.0021; 0.8348 0.7465 0.0017; 0.6667 0.6677 0.2520; 0.8628 0.8992 0.2514; 0.6666 0.5010 0.5021; 0.8348 0.7465 0.5017; 0.6667 0.6677 0.7520; 0.8628 0.8992 0.7514", "O": "0.0086 0.0018 0.1893; 0.1667 0.2467 0.1903; 0.9987 0.1666 0.4403; 0.1666 0.4135 0.4410; 0.0086 0.0018 0.6893; 0.1667 0.2467 0.6903; 0.9987 0.1666 0.9403; 0.1666 0.4135 0.9410; 0.0057 0.4983 0.1904; 0.1667 0.7507 0.1920; 0.0028 0.6647 0.4419; 0.1666 0.9160 0.4421; 0.0057 0.4983 0.6904; 0.1667 0.7507 0.6920; 0.0028 0.6647 0.9419; 0.1666 0.9160 0.9421; 0.3249 0.0017 0.1894; 0.4918 0.2617 0.1894; 0.3344 0.1666 0.4404; 0.4992 0.4205 0.4412; 0.3249 0.0017 0.6894; 0.4918 0.2617 0.6894; 0.3344 0.1666 0.9404; 0.4992 0.4205 0.9412; 0.3277 0.4985 0.1904; 0.4939 0.7377 0.1900; 0.3305 0.6648 0.4419; 0.4903 0.9104 0.4368; 0.3277 0.4985 0.6904; 0.4939 0.7377 0.6900; 0.3305 0.6648 0.9419; 0.4903 0.9104 0.9368; 0.8415 0.2616 0.1894; 0.6665 0.1788 0.4364; 0.8340 0.4205 0.4411; 0.8415 0.2616 0.6894; 0.6665 0.1788 0.9364; 0.8340 0.4205 0.9411; 0.6667 0.5011 0.1912; 0.8397 0.7375 0.1899; 0.6666 0.6674 0.4409; 0.8430 0.9103 0.4366; 0.6667 0.5011 0.6912; 0.8397 0.7375 0.6899; 0.6666 0.6674 0.9409; 0.8430 0.9103 0.9366", "Se": "0.6669 0.0020 0.1811; 0.6669 0.0020 0.6811"}}, "run_times": ["one phase's search with PET-MAD, and its r²SCAN+rVV10 relaxations in our DFT code, 6 runs (96 atoms): 352 to 1,364 s each on 8 vCPUs (AMD EPYC, AMD EPYC 9755).", "one route's r²SCAN+rVV10 relaxations and elastic bands in our DFT code, with starts and steps from PET-MAD (96 atoms): 673 s on 8 vCPUs (AMD EPYC 9755).", "r²SCAN+rVV10 single points in our DFT code, with a search for lower electronic states and Bader charges (96 atoms): 755 s on 8 vCPUs (AMD EPYC 9755).", "the phases, bands and saddle relaxed again in r²SCAN, in our DFT code, with steps from PET-MAD (96 atoms): 512 s on 8 vCPUs (AMD EPYC 9755).", "r²SCAN single points in our DFT code, with a search for lower electronic states (96 atoms): 158 s on 8 vCPUs (AMD EPYC 9755).", "the phases, bands and saddle relaxed again in PBEsol, in our DFT code, with steps from PET-MAD (96 atoms): 393 s on 8 vCPUs (AMD EPYC 9755).", "PBEsol single points in our DFT code, with a search for lower electronic states (96 atoms): 789 s on 8 vCPUs (AMD EPYC 9755).", "the phases, bands and saddle relaxed again in LDA, in our DFT code, with steps from PET-MAD (96 atoms): 500 s on 8 vCPUs (AMD EPYC 9755).", "LDA single points in our DFT code, with a search for lower electronic states (96 atoms): 364 s on 8 vCPUs (AMD EPYC 9755).", "HSE06 single points in our DFT code, with a search for lower electronic states (96 atoms): 112 s on one H100."]}